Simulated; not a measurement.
{"formula": "Mo8O23", "space_group": "P2/c", "property": "relaxed structure and formation energy", "method": {"name": "r²SCAN+U (U = 2.7 eV on Mo)", "program": "dft", "known_error": "On oxides and halides with a U in our tests, it missed measured formation enthalpies by 0.03 eV per atom and volumes by 1% on average. Its competing phases and elements may have used one too. Put on one zero, their energies agreed within 0.13 meV per atom in nine of ten, but about one magnetic run in fifty ended in another state."}, "notes": ["The hull is built from a list of measured and predicted phases of these elements, in the same method. Most of those were relaxed by a learned potential and then loosely by DFT, which in a few left the potential's cell as it was.", "The energies of the metals with a U, and of O₂, F₂ and Cl₂, each have a shift that is fitted to measured formation enthalpies.", "A label such as Mo1 counts that element's sites, in the structure's order.", "The formation energy is relative to Mo's fitted energy and O₂'s fitted energy.", "Our list of phases has no other structure of this formula, so none was compared.", "The relaxed crystal is itself among the listed phases, one from the Materials Project.", "r²SCAN+U can choose the wrong magnetic order, or give one to a crystal that really has none."], "caution": "Some of these results are doubtful; see the notes after them.", "structure": {"cell": {"a": 13.435, "b": 4.057, "c": 17.023, "beta": 106.37}, "sites": [["Mo", "4g", 0.0653, 0.0851, 0.4179], ["Mo", "4g", 0.1836, 0.0825, 0.7455], ["Mo", "4g", 0.3156, 0.088, 0.0804], ["Mo", "4g", 0.445, 0.0913, 0.9029], ["O", "2a", 0, 0, 0], ["O", "4g", 0.0656, -0.0065, 0.1644], ["O", "4g", 0.0671, 0.4967, 0.9158], ["O", "4g", 0.1298, -0.007, 0.3297], ["O", "4g", 0.1917, 0.4975, 0.2454], ["O", "4g", 0.2006, -0.0033, 0.4969], ["O", "4g", 0.2627, 0.0148, 0.1646], ["O", "4g", 0.3205, 0.4917, 0.5776], ["O", "4g", 0.326, -0.0107, 0.3274], ["O", "4g", 0.4106, 0.0025, 0.0038], ["O", "4g", 0.4469, 0.4877, 0.4074], ["O", "4g", 0.4573, -0.0103, 0.1515]], "relaxed_in": "r²SCAN+U (U = 2.7 eV on Mo)", "before_relaxation": {"source": "a measured one from the Crystallography Open Database", "space_group": "P2/c", "cell": {"a": 13.4, "b": 4.04, "c": 16.8, "beta": 106.1}, "sites": [["Mo", "4g", 0.063, 0.09, 0.415], ["Mo", "4g", 0.188, 0.09, 0.746], ["Mo", "4g", 0.316, 0.09, 0.077], ["Mo", "4g", 0.445, 0.09, 0.904], ["O", "2a", 0, 0, 0], ["O", "4g", 0.065, 0, 0.165], ["O", "4g", 0.065, 0.44, 0.915], ["O", "4g", 0.135, 0, 0.335], ["O", "4g", 0.19, 0.44, 0.245], ["O", "4g", 0.195, 0, 0.495], ["O", "4g", 0.27, 0, 0.17], ["O", "4g", 0.315, 0.44, 0.575], ["O", "4g", 0.325, 0, 0.325], ["O", "4g", 0.405, 0, 0.005], ["O", "4g", 0.445, 0.44, 0.405], ["O", "4g", 0.46, 0, 0.16]]}}, "values": {"formation_energy_eV_per_atom": -1.919, "energy_above_hull_meV_per_atom": 0, "band_gap_eV": 0.74, "gap_is_direct": true, "least_direct_gap_eV": 0.74, "density_g_per_cm3": 4.24, "volume_Å3_per_atom": 14.36, "magnetic_order": "antiferromagnetic", "kind_of_order_is_decided_in_this_method": true, "net_moment_μB_per_formula_unit": 0.0, "dimensions_of_bonding": 3, "is_polar": false, "nearest_neighbours_Å": {"Mo–O": 1.7}, "neighbours": {"Mo1, Mo2 and Mo3": "6 O (5 at 1.70 to 2.09 and 1 at 2.35 to 2.36 Å) [MoO₆ octahedron, uneven bonds, angles 72 to 102°]", "Mo4": "6 O (4 at 1.71 to 1.93 and 2 at 2.17 to 2.35 Å) [MoO₆ octahedron, uneven bonds, angles 73 to 103°]", "O1, O2, O4, O6 and O7": "2 Mo at 1.79 to 2.00 Å (171 to 180° apart)", "O3, O5, O8 and O11": "2 Mo (1 at 1.70 to 1.71 and 1 at 2.35 to 2.36 Å) (174 to 177° apart)", "O9": "2 Mo at 1.78 and 2.05 Å (161° apart)", "O10": "3 Mo (1 at 1.93, 1 at 2.09 and 1 at 2.17 Å)", "O12": "2 Mo at 1.84 and 1.99 Å (115° apart)"}, "shortest_distances_of_other_pairs_Å": {"Mo–Mo": 3.23}, "lowest_mixture_of_other_formulas": [{"formula": "Mo9O26", "space_group": "P2/c", "share_of_atoms": 0.988, "formation_energy_eV_per_atom": -1.916, "structure_is_from": "the Materials Project"}, {"formula": "MoO2", "space_group": "P4_2/mnm", "share_of_atoms": 0.012, "formation_energy_eV_per_atom": -2.052, "structure_is_from": "the Materials Project"}], "energy_above_that_mixture_meV_per_atom": -1}, "measured": ["The calculation began from the structure of COD 1541187 (Acta Chemica Scandinavica 2, 501, 1948).", "Measured: formation enthalpy -5823.8 kJ/mol, or -1.9471 eV/atom (298 K).", "Measured: formation enthalpy -5823.8 kJ/mol (298 K).", "Measured: volume 14.21 Å³/atom (diffraction)."], "notes_on_the_results": {"notes": ["DFT reaches this structure both by itself and after a learned potential has taken the relaxation's first steps. No distortion of lower symmetry was looked for, except any that an order of spins or orbitals brings, so the crystal may be unstable against one.", "Through their 6 O, Mo1 and Mo2 each share corners with 6 Mo (Mo–O–Mo 161 to 180°). Through its 6 O, Mo3 shares an edge with 1 Mo, and corners with 5 Mo (Mo–O–Mo 150 to 175°). Through its 6 O, Mo4 shares edges with 2 Mo, and corners with 4 Mo (Mo–O–Mo 150 to 176°).", "The strongest bonds, judged by their lengths, form a three-dimensional network, which would be layers without the Mo–O bonds of 2.35 Å or more.", "Occupations of the d shells' natural orbitals, out of 1 for each spin, with U = 2.7 eV on Mo: Mo1, majority 0.79, 0.39, 0.36, 0.35 × 2 and minority 0.38, 0.35, 0.34, 0.33, 0.31; Mo2, 0.44, 0.40, 0.38, 0.37, 0.36 in both spins; Mo3, majority 0.42, 0.40, 0.39, 0.38, 0.36 and minority 0.40, 0.39 × 2, 0.38, 0.36; Mo4, 0.41, 0.39 × 2, 0.38, 0.37 in both spins.", "The band gap is direct, at the zone-boundary point k = (0.5, 0, 0). The valence bands are as high at the zone-boundary point k = (0.5, 0.5, 0), to within 0.01 eV. Here k is in the reciprocal axes of the conventional cell.", "Where a spin is spread over several atoms, as here, the gap in r²SCAN+U was mostly from a tenth to nearly all of HSE06's in our tests."]}, "run_times": {"relaxation_and_ground_state": ["The learned potential PET-MAD, first guess at the structure, which DFT may not use (62 atoms): 26 s on 4 vCPUs (Intel Xeon).", "r²SCAN+U single point, 9 runs (62 atoms): from 12 s (18 k-points, light settings) to 90 s (48 k-points, spin-polarised) on 16 vCPUs (AMD EPYC), summing to 6.8 min.", "r²SCAN+U relaxation, 4 runs (62 atoms, spin-polarised): from 99 s (24 k-points, 7 steps) to 2.3 min (24 k-points, 8 steps) on 16 vCPUs (AMD EPYC), summing to 8.0 min.", "r²SCAN+U search for the lowest filling of the orbitals (62 atoms, 4 k-points, spin-polarised, light settings): 17 min on 16 vCPUs (AMD EPYC).", "r²SCAN+U single point with band energies, 3 runs (62 atoms, 48 k-points, spin-polarised): from 2.1 min (bands at 10 k-points) to 3.7 min (bands at 77 k-points) on 16 vCPUs (AMD EPYC), summing to 8.8 min.", "Together these used 11 vCPU-hours."]}}